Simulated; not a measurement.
{"formula": "BaBiO3", "space_group": "C2/m", "property": "point defect", "of": {"defect": "interstitial H"}, "method": {"name": "r²SCAN supercell at one k-point, searched from several starting structures in PBEsol, relaxed in VASP, given its energies by single points in our DFT code, corrected for its size, and set against HSE06's band edges", "program": "VASP 6.6.1 for the supercells' structures, with our DFT code for their energies, our DFT code for the band edges and the permittivity, and pydefect 0.10.1 for the correction", "known_error": "Hydrogen's levels were 0.07 eV from measured ones on average in eight semiconductors; formation energies were 0.5 eV off for Schottky and Frenkel pairs, nearly all in halides, and a like calculation of neutral oxygen vacancies was 0.8 eV off. All those tests but the oxygen vacancies' had VASP's energies for the supercells, and not our DFT code's. The cells weren't relaxed again in our DFT code, which would usually change the energies only slightly."}, "notes": ["Charges from +1 to −1 were calculated, in a supercell of 60 atoms whose images lie 10.6 Å apart. There, at one mean-value k-point, away from Γ, VASP relaxed 13 defect structures with PBEsol, and then, with r²SCAN, the best at each charge that the defect held. A relaxation stops, often at its first step in the second functional, once it is predicted to gain under 4 meV more in the first or 8 meV in the second, and that gain is counted. One that runs out of steps may have up to 50 meV left. The size correction (after Kumagai and Oba) uses a static permittivity of 30 to 40 by axis.", "H₂ and O₂ are taken as no richer than at 1000 K and 1 bar, and all else is at 0 K. Steam and hydrogen's other gaseous compounds are counted only as solids at 0 K, so in a crystal that hydrogen reduces easily the true formation energy is higher.", "Only its likeliest places were calculated, so a lower one may have been missed. Only the nearest neighbours are listed, so longer bonds may be left out."], "caution": "Some of these results are doubtful; see the notes after them.", "structure": {"cell": {"a": 10.641, "b": 6.15, "c": 6.207, "beta": 125.33}, "sites": [["Ba", "4i", 0.2489, 0, 0.7425], ["Bi", "2a", 0, 0, 0], ["Bi", "2d", 0, 0.5, 0.5], ["O", "4i", 0.2606, 0, 0.1886], ["O", "8j", 0.0396, 0.2577, 0.3011]], "relaxed_in": "r²SCAN", "starting_structure": "a measured one from the Crystallography Open Database"}, "values": {"host_band_gap_eV": 0.68, "stable_charges": [1, 0], "further_charges_may_be_stable": true, "transition_levels": [{"charges": "+1/0", "above_valence_band_eV": null, "below_conduction_band_eV": null}], "formation_energy_with_fermi_level_at_valence_band_top_eV": {"+1": 0.24, "0": null}, "formation_energy_with_fermi_level_in_mid_gap_eV": 0.58, "growth_for_these_energies": {"favours_the_defect": "most", "chemical_potentials_from_elements_at_0_K_eV": {"H": -1.28}, "in_equilibrium_with": ["solid BaBi₂O₄ (structure by analogy)", "solid Ba(OH)₂ from the Materials Project"]}}, "ground_state": {"method": "r²SCAN", "program": "our DFT code", "energy_above_hull_meV_per_atom": 0, "magnetic_order": "none"}, "notes_on_the_results": {"notes": ["Aligned by the mean electrostatic potential, HSE06's valence-band top lies 0.32 eV below r²SCAN's, and its conduction-band bottom 0.09 eV above r²SCAN's, whose gap is 0.28 eV with the supercell's settings. These values leave out spin–orbit coupling, which narrows the ground state's gap by 0.07 eV. Unless it is said below, a deep level stays put while those edges move, so its depth changes by that edge's shift.", "The formation energies and levels are from single points in our DFT code with r²SCAN, at the same k-point, on the structures that VASP relaxed: the perfect cell's and the defect's at charges of +1, 0 and −1. The elements' energies are our DFT code's too, as the chemical potentials are. The structures, the spins, the orbitals that decide which states count and the band masses are VASP's. So are r²SCAN's own gap and band edges above.", "The level (+1/0) isn't settled: at a charge of 0, not every starting structure settled in the search for a distortion that traps its electron. It isn't known whether the defect can turn negative.", "At a charge of +1, it has 1 O at 1.01 Å.", "From H₂ gas at 1000 K and 1 bar, whatever else that would form, H⁺ costs −0.34 eV with the Fermi level at the valence-band top.", "In r²SCAN the lowest state at a charge of −1 came from the proton's own structure, and lies 0.20 eV below the best from the other starting structures. From +1 to that state the H stays bonded to O, and the highest filled orbital then has its largest share, 11%, on one Bi.", "These further numbers aren't settled. A state at a charge of 0 isn't counted, since a carrier might trap itself more deeply. If it is counted, then by r²SCAN's own states, at +1, 0 and −1, (+1/0) lies 0.35 eV inside the conduction band.", "These numbers aren't settled, and are only for information. With the Fermi level at the valence-band top, the formation energy came out at 0.91 eV or less at a charge of 0. A bound isn't a run's energy, but that of the next charge with a weakly bound carrier added.", "With the Fermi level at the valence-band top, the formation energy is 2.04 eV at a charge of −1. By these runs that charge is never stable, and in a larger cell the defect may not keep it.", "The remaining notes are on the crystal's structure and ground state.", "In r²SCAN, a gap as narrow as this crystal's is often half the real one, or less."]}, "run_times": {"this_property": ["Our DFT code, r²SCAN single point, 6 runs: from 8 s (10 atoms, 60 k-points) to 49 s (61 atoms, 1 k-point, spin-polarised) on 4 vCPUs (Intel Xeon), summing to 2.6 min.", "Our DFT code, HSE06 single point with band energies (10 atoms, 105 k-points, bands at 7 k-points): 82 s on 16 vCPUs (AMD EPYC).", "Our DFT code, r²SCAN single point with band energies (10 atoms, 5×5×5 k-mesh, bands at 4 k-points): 23 s on 4 vCPUs (Intel Xeon).", "Our DFT code, r²SCAN DFPT Γ-point phonons, permittivity and Born charges with their ground state (10 atoms, 5×5×5 k-mesh, 7×7×7 k-mesh for the density and further k-points of its own for the field's response): 50 s on 16 vCPUs (AMD EPYC).", "pydefect, finite-size charge corrections, 14 runs: 1 to 2 s each on 4 vCPUs, summing to 24 s.", "Its runs, timed or not, include those on the perfect crystal, and any on an element, but not those behind its hull of competing phases."]}}